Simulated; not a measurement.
{"series": "the step X–Y + H₂ → X–H + H–Y (X and Y are the bond's own atoms), at the bonds of one interface in a stack of amorphous HfO₂ on amorphous Al₂O₃, at interface 1, amorphous HfO₂ under amorphous Al₂O₃", "what_changes": "the bond", "about": "These values are gathered from the members' own records, and the series may have further members that aren't given here. A pair of members is compared in the methods that have both. The methods disagree on it if two put it in opposite orders, each by more than any stated margin, and it's otherwise too close to tell if one is within that margin. Signs are counted likewise. A percentage is null where the mean size is within the margin. Agreement between methods doesn't show that they're right.", "quantities": [{"quantity": "the barrier from the start, in eV", "methods_and_checks": ["Plane-wave PAW DFT, with waves that fade out about a cutoff of 510 eV and end at 561, the one k-point (¼, ¼, ¼) and 0.01 eV of Gaussian smearing. A learned potential proposed each route, and r²SCAN and HSE06 each relaxed its ends and its elastic band, unless a member's note says otherwise. The other hybrids are single points on HSE06's path, and the other functionals on r²SCAN's. Each member has its own lowest route, so the partner atoms can differ, as well as what the series changes. A route has a start and an end. Each is this route's own local minimum, with the reactants or the products side by side, and their lowest form can lie well under it. Against 10 measured activation energies of H₂'s reaction with dangling bonds and of the H's loss, with zero-point terms, HSE06 was 0.35 eV off on average (16% of their size). That missed our marks, but beat predicting no change between like cases. The others' mean misses were: HISS 0.36 eV (17%), r²SCAN 0.39 eV (18%). At the Si and Ge of a channel, its barriers counted from H₂ in the gas were on average 0.33 eV too low (21%), and its energies to free an H atom 0.48 eV too high (18%). Some of the measured barriers count from H₂ dissolved in the oxide, which could move that first error by 0.1 eV (6%) either way. Those are all in Si, SiGe, SiC or SiO₂, and no other material's, passivant's or step's energy was checked."], "members": [{"member": "one of the stack's own Al–O bonds, at Al123–O201, 1.3 Å into the amorphous Al₂O₃ from interface 1, amorphous HfO₂ under amorphous Al₂O₃", "note": "In HSE06 and r²SCAN no part of the molecule ends on the bond's own Al123.", "HSE06": 1.26, "HISS": 1.37, "r²SCAN": 1.33, "r²SCAN+rVV10": 1.32, "RPBE": 1.2}, {"member": "one of the stack's own Hf–O bonds, at Hf39–O83, 1.3 Å into the amorphous HfO₂ from interface 1, amorphous HfO₂ under amorphous Al₂O₃", "note": "In HSE06 and r²SCAN no part of the molecule ends on the bond's own Hf39.", "HSE06": 0.13, "HISS": 0.15, "r²SCAN": 0.13, "r²SCAN+rVV10": 0.12, "RPBE": 0.15}], "agreement": {"margin": 0.05, "all methods": {"on_each_member's_sign": {"agree": 2, "disagree": 0}, "on_each_pair's_order": {"agree": 1, "disagree": 0}}, "HISS against HSE06": {"on_each_member's_sign": {"agree": 2, "disagree": 0}, "on_each_pair's_order": {"agree": 1, "disagree": 0}, "mean_difference": 0.065, "mean_absolute_difference_as_percent_of_the_mean_size": 9.4, "mean_absolute_difference_in_changes_between_members_as_percent_of_their_mean_size": 8.0}, "r²SCAN against HSE06": {"on_each_member's_sign": {"agree": 2, "disagree": 0}, "on_each_pair's_order": {"agree": 1, "disagree": 0}, "mean_difference": 0.035, "mean_absolute_difference_as_percent_of_the_mean_size": 5.0, "mean_absolute_difference_in_changes_between_members_as_percent_of_their_mean_size": 6.2}, "r²SCAN+rVV10 against HSE06": {"on_each_member's_sign": {"agree": 2, "disagree": 0}, "on_each_pair's_order": {"agree": 1, "disagree": 0}, "mean_difference": 0.025, "mean_absolute_difference_as_percent_of_the_mean_size": 5.0, "mean_absolute_difference_in_changes_between_members_as_percent_of_their_mean_size": 6.2}, "RPBE against HSE06": {"on_each_member's_sign": {"agree": 2, "disagree": 0}, "on_each_pair's_order": {"agree": 1, "disagree": 0}, "mean_difference": -0.02, "mean_absolute_difference_as_percent_of_the_mean_size": 5.8, "mean_absolute_difference_in_changes_between_members_as_percent_of_their_mean_size": 7.1}}}, {"quantity": "the reverse barrier, in eV", "methods_and_checks": ["Plane-wave PAW DFT, with waves that fade out about a cutoff of 510 eV and end at 561, the one k-point (¼, ¼, ¼) and 0.01 eV of Gaussian smearing. A learned potential proposed each route, and r²SCAN and HSE06 each relaxed its ends and its elastic band, unless a member's note says otherwise. The other hybrids are single points on HSE06's path, and the other functionals on r²SCAN's. Each member has its own lowest route, so the partner atoms can differ, as well as what the series changes. A route has a start and an end. Each is this route's own local minimum, with the reactants or the products side by side, and their lowest form can lie well under it. Against 10 measured activation energies of H₂'s reaction with dangling bonds and of the H's loss, with zero-point terms, HSE06 was 0.35 eV off on average (16% of their size). That missed our marks, but beat predicting no change between like cases. The others' mean misses were: HISS 0.36 eV (17%), r²SCAN 0.39 eV (18%). At the Si and Ge of a channel, its barriers counted from H₂ in the gas were on average 0.33 eV too low (21%), and its energies to free an H atom 0.48 eV too high (18%). Some of the measured barriers count from H₂ dissolved in the oxide, which could move that first error by 0.1 eV (6%) either way. Those are all in Si, SiGe, SiC or SiO₂, and no other material's, passivant's or step's energy was checked."], "members": [{"member": "one of the stack's own Al–O bonds, at Al123–O201, 1.3 Å into the amorphous Al₂O₃ from interface 1, amorphous HfO₂ under amorphous Al₂O₃", "note": "In HSE06 and r²SCAN no part of the molecule ends on the bond's own Al123.", "HSE06": 0.44, "HISS": 0.6, "r²SCAN": 0.35, "r²SCAN+rVV10": 0.31, "RPBE": 0.0}, {"member": "one of the stack's own Hf–O bonds, at Hf39–O83, 1.3 Å into the amorphous HfO₂ from interface 1, amorphous HfO₂ under amorphous Al₂O₃", "note": "In HSE06 and r²SCAN no part of the molecule ends on the bond's own Hf39.", "HSE06": 0.87, "HISS": 0.97, "r²SCAN": 0.76, "r²SCAN+rVV10": 0.76, "RPBE": 0.69}], "agreement": {"margin": 0.05, "all methods": {"on_each_member's_sign": {"agree": 1, "disagree": 0, "too_close_to_tell": 1}, "on_each_pair's_order": {"agree": 1, "disagree": 0}}, "HISS against HSE06": {"on_each_member's_sign": {"agree": 2, "disagree": 0}, "on_each_pair's_order": {"agree": 1, "disagree": 0}, "mean_difference": 0.13, "mean_absolute_difference_as_percent_of_the_mean_size": 19.8, "mean_absolute_difference_in_changes_between_members_as_percent_of_their_mean_size": 14.0}, "r²SCAN against HSE06": {"on_each_member's_sign": {"agree": 2, "disagree": 0}, "on_each_pair's_order": {"agree": 1, "disagree": 0}, "mean_difference": -0.1, "mean_absolute_difference_as_percent_of_the_mean_size": 15.3, "mean_absolute_difference_in_changes_between_members_as_percent_of_their_mean_size": 4.7}, "r²SCAN+rVV10 against HSE06": {"on_each_member's_sign": {"agree": 2, "disagree": 0}, "on_each_pair's_order": {"agree": 1, "disagree": 0}, "mean_difference": -0.12, "mean_absolute_difference_as_percent_of_the_mean_size": 18.3, "mean_absolute_difference_in_changes_between_members_as_percent_of_their_mean_size": 4.7}, "RPBE against HSE06": {"on_each_member's_sign": {"agree": 1, "disagree": 0, "too_close_to_tell": 1}, "on_each_pair's_order": {"agree": 1, "disagree": 0}, "mean_difference": -0.31, "mean_absolute_difference_as_percent_of_the_mean_size": 47.3, "mean_absolute_difference_in_changes_between_members_as_percent_of_their_mean_size": 60.5}}}, {"quantity": "the reaction energy, in eV", "methods_and_checks": ["Plane-wave PAW DFT, with waves that fade out about a cutoff of 510 eV and end at 561, the one k-point (¼, ¼, ¼) and 0.01 eV of Gaussian smearing. A learned potential proposed each route, and r²SCAN and HSE06 each relaxed its ends and its elastic band, unless a member's note says otherwise. The other hybrids are single points on HSE06's path, and the other functionals on r²SCAN's. Each member has its own lowest route, so the partner atoms can differ, as well as what the series changes. A route has a start and an end. Each is this route's own local minimum, with the reactants or the products side by side, and their lowest form can lie well under it. Against 10 measured activation energies of H₂'s reaction with dangling bonds and of the H's loss, with zero-point terms, HSE06 was 0.35 eV off on average (16% of their size). That missed our marks, but beat predicting no change between like cases. The others' mean misses were: HISS 0.36 eV (17%), r²SCAN 0.39 eV (18%). At the Si and Ge of a channel, its barriers counted from H₂ in the gas were on average 0.33 eV too low (21%), and its energies to free an H atom 0.48 eV too high (18%). Some of the measured barriers count from H₂ dissolved in the oxide, which could move that first error by 0.1 eV (6%) either way. Those are all in Si, SiGe, SiC or SiO₂, and no other material's, passivant's or step's energy was checked."], "members": [{"member": "one of the stack's own Al–O bonds, at Al123–O201, 1.3 Å into the amorphous Al₂O₃ from interface 1, amorphous HfO₂ under amorphous Al₂O₃", "note": "In HSE06 and r²SCAN no part of the molecule ends on the bond's own Al123.", "HSE06": 0.82, "HISS": 0.76, "r²SCAN": 0.99, "r²SCAN+rVV10": 1.0, "RPBE": 1.2}, {"member": "one of the stack's own Hf–O bonds, at Hf39–O83, 1.3 Å into the amorphous HfO₂ from interface 1, amorphous HfO₂ under amorphous Al₂O₃", "note": "In HSE06 and r²SCAN no part of the molecule ends on the bond's own Hf39.", "HSE06": -0.75, "HISS": -0.82, "r²SCAN": -0.63, "r²SCAN+rVV10": -0.64, "RPBE": -0.55}], "agreement": {"margin": 0.05, "all methods": {"on_each_member's_sign": {"agree": 2, "disagree": 0}, "on_each_pair's_order": {"agree": 1, "disagree": 0}}, "HISS against HSE06": {"on_each_member's_sign": {"agree": 2, "disagree": 0}, "on_each_pair's_order": {"agree": 1, "disagree": 0}, "mean_difference": -0.065, "mean_absolute_difference_as_percent_of_the_mean_size": 8.3, "mean_absolute_difference_in_changes_between_members_as_percent_of_their_mean_size": 0.6}, "r²SCAN against HSE06": {"on_each_member's_sign": {"agree": 2, "disagree": 0}, "on_each_pair's_order": {"agree": 1, "disagree": 0}, "mean_difference": 0.145, "mean_absolute_difference_as_percent_of_the_mean_size": 18.5, "mean_absolute_difference_in_changes_between_members_as_percent_of_their_mean_size": 3.2}, "r²SCAN+rVV10 against HSE06": {"on_each_member's_sign": {"agree": 2, "disagree": 0}, "on_each_pair's_order": {"agree": 1, "disagree": 0}, "mean_difference": 0.145, "mean_absolute_difference_as_percent_of_the_mean_size": 18.5, "mean_absolute_difference_in_changes_between_members_as_percent_of_their_mean_size": 4.5}, "RPBE against HSE06": {"on_each_member's_sign": {"agree": 2, "disagree": 0}, "on_each_pair's_order": {"agree": 1, "disagree": 0}, "mean_difference": 0.29, "mean_absolute_difference_as_percent_of_the_mean_size": 36.9, "mean_absolute_difference_in_changes_between_members_as_percent_of_their_mean_size": 11.5}}}, {"quantity": "the top's height over the separated reactants, with the site neutral, any molecule in the gas and any carrier at the band edge of amorphous HfO₂, in eV", "methods_and_checks": ["Plane-wave PAW DFT, with waves that fade out about a cutoff of 510 eV and end at 561, the one k-point (¼, ¼, ¼) and 0.01 eV of Gaussian smearing. A learned potential proposed each route, and r²SCAN and HSE06 each relaxed its ends and its elastic band, unless a member's note says otherwise. The other hybrids are single points on HSE06's path, and the other functionals on r²SCAN's. Each member has its own lowest route, so the partner atoms can differ, as well as what the series changes. A route has a start and an end. Each is this route's own local minimum, with the reactants or the products side by side, and their lowest form can lie well under it. Against 10 measured activation energies of H₂'s reaction with dangling bonds and of the H's loss, with zero-point terms, HSE06 was 0.35 eV off on average (16% of their size). That missed our marks, but beat predicting no change between like cases. The others' mean misses were: HISS 0.36 eV (17%), r²SCAN 0.39 eV (18%). At the Si and Ge of a channel, its barriers counted from H₂ in the gas were on average 0.33 eV too low (21%), and its energies to free an H atom 0.48 eV too high (18%). Some of the measured barriers count from H₂ dissolved in the oxide, which could move that first error by 0.1 eV (6%) either way. Those are all in Si, SiGe, SiC or SiO₂, and no other material's, passivant's or step's energy was checked."], "members": [{"member": "one of the stack's own Al–O bonds, at Al123–O201, 1.3 Å into the amorphous Al₂O₃ from interface 1, amorphous HfO₂ under amorphous Al₂O₃", "note": "In HSE06 and r²SCAN no part of the molecule ends on the bond's own Al123.", "HSE06": 2.15, "HISS": 2.2, "r²SCAN": 2.17, "r²SCAN+rVV10": 2.03, "RPBE": 2.49}, {"member": "one of the stack's own Hf–O bonds, at Hf39–O83, 1.3 Å into the amorphous HfO₂ from interface 1, amorphous HfO₂ under amorphous Al₂O₃", "note": "In HSE06 and r²SCAN no part of the molecule ends on the bond's own Hf39.", "HSE06": 1.45, "HISS": 1.44, "r²SCAN": 1.36, "r²SCAN+rVV10": 1.22, "RPBE": 1.81}], "agreement": {"margin": 0.05, "all methods": {"on_each_member's_sign": {"agree": 2, "disagree": 0}, "on_each_pair's_order": {"agree": 1, "disagree": 0}}, "HISS against HSE06": {"on_each_member's_sign": {"agree": 2, "disagree": 0}, "on_each_pair's_order": {"agree": 1, "disagree": 0}, "mean_difference": 0.02, "mean_absolute_difference_as_percent_of_the_mean_size": 1.7, "mean_absolute_difference_in_changes_between_members_as_percent_of_their_mean_size": 8.6}, "r²SCAN against HSE06": {"on_each_member's_sign": {"agree": 2, "disagree": 0}, "on_each_pair's_order": {"agree": 1, "disagree": 0}, "mean_difference": -0.035, "mean_absolute_difference_as_percent_of_the_mean_size": 3.1, "mean_absolute_difference_in_changes_between_members_as_percent_of_their_mean_size": 15.7}, "r²SCAN+rVV10 against HSE06": {"on_each_member's_sign": {"agree": 2, "disagree": 0}, "on_each_pair's_order": {"agree": 1, "disagree": 0}, "mean_difference": -0.175, "mean_absolute_difference_as_percent_of_the_mean_size": 9.7, "mean_absolute_difference_in_changes_between_members_as_percent_of_their_mean_size": 15.7}, "RPBE against HSE06": {"on_each_member's_sign": {"agree": 2, "disagree": 0}, "on_each_pair's_order": {"agree": 1, "disagree": 0}, "mean_difference": 0.35, "mean_absolute_difference_as_percent_of_the_mean_size": 19.4, "mean_absolute_difference_in_changes_between_members_as_percent_of_their_mean_size": 2.9}}}]}